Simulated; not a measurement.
{"material": "amorphous Be₀.₆Mg₀.₄O₀.₇₃N₀.₁₈ on monolayer MoS₂", "family": "amorphous insulators on monolayer channels", "design": {"channel": "MoS2", "host": "Be", "guest": "Mg", "share": 0.4, "nitrogen": 0.2}, "what": "one periodic stack of amorphous Be₀.₆Mg₀.₄O₀.₇₃N₀.₁₈ and monolayer MoS₂, with two interfaces", "formula": "Be51Mg34Mo12H8N16O65S24", "method": "A stack is periodic, with one perfect trigonal prismatic sheet of 12 formula units between the two faces of a film of the insulator. The film was melted and quenched alone by the learned potential PET-MAD, with every mass set to 25 u, and four hydrogens on each face, which extra anions balance (two H₂O in an oxide). Restraints kept it within 21 Å, the anions apart, and each hydrogen on an anion near its face. That potential, with D3's dispersion, laid the sheet on the film and set the stack's height. Then r²SCAN+rVV10 relaxed its atoms for up to about eight steps at Γ, and r²SCAN at one other k-point lined up the sheet and the film's middle by the potentials at their atoms. The insulator's edges are medians over 6 cells of the glass alone, which PET-MAD quenched and r²SCAN relaxed. They are from PBE0 with 1/ε∞ of exact exchange, in one snapshot of PET-MAD's zero-point and 300 K vibrations. The sheet is cut from the 2H crystal, as r²SCAN+rVV10 relaxes that. Its edges are the free sheet's in HSE06, each moved as spin–orbit coupling moves r²SCAN's. The code is our DFT code, but for the crystal, the spin–orbit shifts and the glass's ε∞, which are VASP's.", "check_against_measurements": {"summary": "This method failed its check, against 20 barriers for holes by photoemission on MoS₂ and WS₂ of one or more layers. A change of insulator was 1.31 eV off (root mean square), where 0.5 was allowed and predicting no change gives 1.28. The values were 1.0 eV off, and the worst, one each of TiO₂ and ZnO, 2.5 eV. Three changes of channel on silica were 0.95 eV off, against 0.57. Six conduction edges by internal photoemission were from 0.4 eV too low to 1.4 eV too high. These figures are from before hydrogen was tethered to the anions in the melt. The channel's gap, which the barrier for electrons subtracts, is unchecked, as are the density, the permittivity and the bonds.", "properties": {}}, "caveats": ["The barriers rest on the dipoles of the film's faces, which the potential and the assumed amount of hydrogen set, and the standard errors leave that out. The potential feels no long-range field, and nothing keeps a film unpolarised. So a stack's barriers are for the film's middle, between faces whose own can differ by 2 eV. An insulator that is grown on a sheet may meet it quite differently, and its screening of the sheet's gap isn't included.", "A stack has a gap if r²SCAN gives it over 0.3 eV at its one k-point. The others are averaged in, and the mean is unsound if they are the majority.", "By our own rule, a cell is partly crystallised if its cations' strongest Bragg peak is over half a perfect crystal's. Glassy ones have 0.15 to 0.4 of it, and some lie between.", "The hybrid's gaps of these glasses can miss those of real films by about 2 eV either way. Silica's is 9.9 eV against a measured 8.9 (Afanas'ev and Stesmans, 2000).", "The quick quench leaves defects in some films, such as molecules of water, or silicon with under four anions."], "this_stack": {"electron_barrier_ev": 3.094, "hole_barrier_ev": 0.195, "r2scan_gap_at_one_k_point_ev": 0.555}, "mean_of_all_stacks": {"electron_barrier_ev": 3.146, "hole_barrier_ev": 0.142, "percent_with_a_gap": 62.5}, "partly_crystallised": false, "strongest_bragg_peak_of_the_cations": 0.12, "closest_pair_across_without_hydrogen": {"atoms": "S–O", "angstrom": 2.99}, "hydrogens_on_no_anion": 0, "quench_ps": 15.6, "structure_from_learned_potential": {"lattice_angstrom": [[11.0, 0.0, 0.0], [-5.5, 9.526, 0.0], [0.0, 0.0, 25.929]], "sites_fractional": [["Mo", 0.167, 0.6703, 0.0529], ["S", 0.8335, 0.3388, 0.9924], ["S", 0.8354, 0.3387, 0.1124], ["Mo", 0.3359, 0.0064, 0.0541], ["S", 0.0006, 0.6729, 0.9934], ["S", 0.0007, 0.6711, 0.1129], ["Mo", 0.1695, 0.173, 0.053], ["S", 0.8347, 0.8376, 0.9931], ["S", 0.8346, 0.8399, 0.1132], ["Mo", 0.3346, 0.505, 0.0528], ["S", 0.0023, 0.1717, 0.9923], ["S", 0.0007, 0.1732, 0.1104], ["Mo", 0.5027, 0.8384, 0.0529], ["S", 0.1688, 0.5057, 0.9924], ["S", 0.167, 0.5039, 0.1124], ["Mo", 0.5018, 0.3396, 0.0533], ["S", 0.171, 0.0065, 0.9946], ["S", 0.168, 0.0066, 0.1138], ["Mo", 0.6683, 0.6717, 0.0533], ["S", 0.3355, 0.339, 0.993], ["S", 0.3345, 0.3398, 0.1132], ["Mo", 0.8341, 0.0047, 0.0521], ["S", 0.5022, 0.6716, 0.9931], ["S", 0.5013, 0.6715, 0.1129], ["Mo", 0.6687, 0.1723, 0.0528], ["S", 0.335, 0.8395, 0.9936], ["S", 0.3344, 0.8364, 0.1125], ["Mo", 0.8338, 0.5046, 0.0529], ["S", 0.5009, 0.1721, 0.9934], ["S", 0.5036, 0.1737, 0.1135], ["Mo", 0.0016, 0.8393, 0.0537], ["S", 0.6678, 0.5059, 0.9933], ["S", 0.6689, 0.5063, 0.1133], ["Mo", 0.0009, 0.3395, 0.0518], ["S", 0.6677, 0.0055, 0.9926], ["S", 0.6692, 0.006, 0.1126], ["O", 0.0885, 0.6394, 0.8746], ["Mg", 0.9, 0.2561, 0.5599], ["O", 0.3821, 0.2801, 0.6782], ["O", 0.496, 0.9136, 0.6717], ["N", 0.9331, 0.6944, 0.7147], ["Be", 0.597, 0.6509, 0.368], ["Mg", 0.156, 0.4339, 0.3738], ["Mg", 0.6881, 0.0366, 0.4895], ["Be", 0.2284, 0.7325, 0.3445], ["O", 0.4268, 0.071, 0.4183], ["Mg", 0.7026, 0.3516, 0.5164], ["O", 0.7421, 0.2895, 0.5925], ["Be", 0.087, 0.1081, 0.3356], ["O", 0.6618, 0.5602, 0.3809], ["Be", 0.2459, 0.213, 0.4032], ["O", 0.181, 0.4375, 0.7853], ["O", 0.5188, 0.7195, 0.7465], ["Be", 0.172, 0.8519, 0.49], ["O", 0.4095, 0.4931, 0.6081], ["O", 0.6646, 0.4425, 0.4607], ["O", 0.6728, 0.1743, 0.8219], ["O", 0.4823, 0.8856, 0.4608], ["Mg", 0.3612, 0.6743, 0.4321], ["Be", 0.4244, 0.9129, 0.5199], ["Be", 0.5612, 0.6086, 0.7628], ["Mg", 0.8646, 0.6782, 0.397], ["N", 0.8136, 0.5648, 0.5646], ["Be", 0.7717, 0.4402, 0.6073], ["O", 0.1537, 0.0675, 0.3799], ["O", 0.0509, 0.9477, 0.8876], ["O", 0.786, 0.2374, 0.3165], ["O", 0.0166, 0.9257, 0.2624], ["O", 0.3772, 0.7723, 0.5561], ["Mg", 0.8411, 0.881, 0.3099], ["Mg", 0.3951, 0.146, 0.4783], ["Be", 0.2606, 0.8978, 0.7672], ["O", 0.7612, 0.9138, 0.5164], ["Be", 0.672, 0.8388, 0.7584], ["O", 0.9737, 0.8699, 0.604], ["Be", 0.243, 0.3592, 0.2786], ["Be", 0.0381, 0.345, 0.6738], ["O", 0.5996, 0.1352, 0.7171], ["O", 0.3008, 0.9625, 0.5168], ["O", 0.39, 0.7887, 0.3252], ["O", 0.3157, 0.6156, 0.6709], ["Be", 0.3692, 0.2698, 0.5464], ["O", 0.6187, 0.5788, 0.7086], ["Mg", 0.763, 0.2629, 0.6682], ["Be", 0.9799, 0.8313, 0.4786], ["Be", 0.1508, 0.2875, 0.7928], ["O", 0.6503, 0.2855, 0.3804], ["Be", 0.1036, 0.6756, 0.4373], ["Be", 0.5549, 0.1614, 0.7745], ["O", 0.7879, 0.2433, 0.4961], ["Be", 0.605, 0.9967, 0.7147], ["O", 0.9392, 0.086, 0.3285], ["O", 0.5056, 0.2488, 0.5412], ["Be", 0.0914, 0.9102, 0.3892], ["N", 0.2591, 0.1859, 0.5932], ["Mg", 0.4277, 0.6208, 0.3097], ["Be", 0.9231, 0.3527, 0.4677], ["O", 0.5692, 0.3097, 0.7724], ["Be", 0.0816, 0.5656, 0.6294], ["Mg", 0.919, 0.0447, 0.7334], ["Be", 0.7399, 0.6908, 0.8138], ["N", 0.5777, 0.6132, 0.508], ["Be", 0.1255, 0.4855, 0.514], ["O", 0.0672, 0.0381, 0.6948], ["O", 0.1671, 0.3417, 0.6523], ["O", 0.9984, 0.1514, 0.8], ["O", 0.3277, 0.2979, 0.4919], ["O", 0.7446, 0.4403, 0.6663], ["Mg", 0.0813, 0.8693, 0.667], ["Mg", 0.0977, 0.0499, 0.8249], ["O", 0.9055, 0.4048, 0.7873], ["Mg", 0.5727, 0.3838, 0.7053], ["N", 0.0999, 0.88, 0.7875], ["Be", 0.9518, 0.5983, 0.5215], ["Mg", 0.1009, 0.549, 0.8133], ["Be", 0.2135, 0.3516, 0.4784], ["Be", 0.8964, 0.5462, 0.6883], ["Mg", 0.6223, 0.5941, 0.5826], ["O", 0.1788, 0.8217, 0.3125], ["Mg", 0.4048, 0.2867, 0.3093], ["O", 0.1918, 0.1931, 0.2881], ["N", 0.0892, 0.8148, 0.4371], ["Be", 0.0571, 0.8483, 0.3021], ["O", 0.2944, 0.9712, 0.7031], ["Be", 0.8204, 0.343, 0.3672], ["Mg", 0.0157, 0.7676, 0.8612], ["N", 0.1385, 0.4139, 0.2952], ["O", 0.5996, 0.0125, 0.3677], ["Be", 0.6996, 0.5799, 0.4883], ["O", 0.0436, 0.7642, 0.5304], ["N", 0.0089, 0.5321, 0.48], ["Be", 0.2512, 0.4995, 0.6271], ["O", 0.1551, 0.7355, 0.6257], ["Mg", 0.3096, 0.6074, 0.7485], ["O", 0.8191, 0.734, 0.4675], ["O", 0.475, 0.1488, 0.3155], ["O", 0.4718, 0.1247, 0.629], ["Mg", 0.4003, 0.5988, 0.5414], ["O", 0.717, 0.992, 0.7474], ["Mg", 0.2558, 0.1289, 0.7296], ["O", 0.8695, 0.5068, 0.3821], ["Mg", 0.3717, 0.9519, 0.2957], ["O", 0.8741, 0.0759, 0.4414], ["Be", 0.5541, 0.8642, 0.3408], ["Mg", 0.9472, 0.2392, 0.283], ["N", 0.209, 0.7212, 0.7594], ["Be", 0.9033, 0.9996, 0.4836], ["Mg", 0.7344, 0.3878, 0.8232], ["N", 0.5742, 0.5721, 0.8192], ["Mg", 0.5116, 0.6599, 0.6699], ["O", 0.0467, 0.3069, 0.4999], ["Be", 0.4798, 0.1943, 0.3802], ["Be", 0.9546, 0.8239, 0.7582], ["O", 0.1664, 0.2913, 0.4188], ["O", 0.4033, 0.0256, 0.7942], ["O", 0.9803, 0.1382, 0.2262], ["O", 0.5997, 0.3799, 0.8748], ["Be", 0.6995, 0.4404, 0.4001], ["Be", 0.7039, 0.7643, 0.4948], ["Be", 0.0688, 0.0781, 0.2509], ["Mg", 0.288, 0.7783, 0.6845], ["Mg", 0.8126, 0.1107, 0.3745], ["O", 0.962, 0.8269, 0.3505], ["Be", 0.7772, 0.683, 0.7211], ["N", 0.1491, 0.5231, 0.5804], ["Be", 0.0031, 0.2335, 0.4378], ["O", 0.0271, 0.9835, 0.4989], ["Be", 0.3132, 0.3369, 0.6341], ["Be", 0.9616, 0.3976, 0.7346], ["Be", 0.494, 0.9831, 0.4147], ["O", 0.5645, 0.0305, 0.5498], ["O", 0.4034, 0.2863, 0.3884], ["O", 0.2596, 0.2301, 0.7961], ["O", 0.4349, 0.9757, 0.2218], ["Mg", 0.8408, 0.1882, 0.7892], ["N", 0.9927, 0.4698, 0.6774], ["Be", 0.6291, 0.1765, 0.3342], ["Be", 0.231, 0.6958, 0.5807], ["O", 0.4347, 0.5794, 0.3886], ["O", 0.4009, 0.4462, 0.2801], ["N", 0.8008, 0.8068, 0.7646], ["Be", 0.3714, 0.1812, 0.6319], ["O", 0.8173, 0.6381, 0.8498], ["Be", 0.6553, 0.5324, 0.864], ["Be", 0.9935, 0.4945, 0.4077], ["N", 0.9427, 0.3267, 0.4048], ["O", 0.272, 0.5205, 0.4848], ["Be", 0.9377, 0.7316, 0.576], ["Mg", 0.5438, 0.8876, 0.6008], ["Mg", 0.0743, 0.1411, 0.6309], ["N", 0.1693, 0.6248, 0.3928], ["N", 0.6369, 0.7826, 0.3299], ["O", 0.9227, 0.241, 0.7139], ["Mg", 0.8231, 0.919, 0.5888], ["O", 0.8953, 0.1139, 0.6067], ["Be", 0.0706, 0.7325, 0.7543], ["Mg", 0.4581, 0.3534, 0.8214], ["Be", 0.5566, 0.158, 0.5774], ["Mg", 0.4832, 0.4598, 0.4364], ["O", 0.6391, 0.7739, 0.6145], ["Mg", 0.1479, 0.9958, 0.5559], ["Be", 0.4551, 0.0406, 0.6784], ["H", 0.1443, 0.4991, 0.2776], ["H", 0.9589, 0.1284, 0.1899], ["H", 0.3927, 0.9082, 0.1938], ["H", 0.485, 0.0659, 0.2048], ["H", 0.0839, 0.6057, 0.909], ["H", 0.6287, 0.123, 0.8527], ["H", 0.0219, 0.9676, 0.9198], ["H", 0.3959, 0.0188, 0.8311]]}, "structure_after_r2scan": {"lattice_angstrom": [[11.0, 0.0, 0.0], [-5.5, 9.526, 0.0], [0.0, 0.0, 25.929]], "sites_fractional": [["Mo", 0.1978, 0.756, 0.0509], ["S", 0.8646, 0.424, 0.9903], ["S", 0.8651, 0.4239, 0.1109], ["Mo", 0.3661, 0.0915, 0.052], ["S", 0.0317, 0.7576, 0.9911], ["S", 0.0315, 0.7563, 0.1114], ["Mo", 0.1991, 0.258, 0.0519], ["S", 0.8655, 0.9239, 0.9914], ["S", 0.865, 0.9238, 0.1113], ["Mo", 0.3657, 0.5906, 0.0512], ["S", 0.0331, 0.2575, 0.9908], ["S", 0.0319, 0.2591, 0.1111], ["Mo", 0.5326, 0.9234, 0.0509], ["S", 0.1997, 0.5906, 0.9906], ["S", 0.1983, 0.59, 0.1113], ["Mo", 0.532, 0.4234, 0.0513], ["S", 0.2009, 0.0929, 0.9922], ["S", 0.1988, 0.0911, 0.1124], ["Mo", 0.6982, 0.7564, 0.0512], ["S", 0.3654, 0.4234, 0.9911], ["S", 0.366, 0.4247, 0.1118], ["Mo", 0.8659, 0.0915, 0.0511], ["S", 0.5321, 0.7566, 0.9907], ["S", 0.5322, 0.7571, 0.1114], ["Mo", 0.6981, 0.2571, 0.0507], ["S", 0.3652, 0.9245, 0.991], ["S", 0.3648, 0.9221, 0.1107], ["Mo", 0.8647, 0.5905, 0.0509], ["S", 0.531, 0.2567, 0.9908], ["S", 0.5332, 0.2577, 0.1119], ["Mo", 0.0329, 0.9244, 0.0516], ["S", 0.6972, 0.5895, 0.9907], ["S", 0.6987, 0.5903, 0.1114], ["Mo", 0.0321, 0.4244, 0.0507], ["S", 0.6989, 0.0905, 0.9906], ["S", 0.6989, 0.0909, 0.1111], ["O", 0.0614, 0.613, 0.8761], ["Mg", 0.8959, 0.2394, 0.5602], ["O", 0.3789, 0.2631, 0.6787], ["O", 0.489, 0.8953, 0.6723], ["N", 0.9281, 0.6769, 0.7171], ["Be", 0.5904, 0.6343, 0.3674], ["Mg", 0.1428, 0.4121, 0.3717], ["Mg", 0.6803, 0.0195, 0.4895], ["Be", 0.2187, 0.7117, 0.3432], ["O", 0.4143, 0.0495, 0.4159], ["Mg", 0.6985, 0.3392, 0.5171], ["O", 0.7348, 0.2701, 0.5936], ["Be", 0.0789, 0.0908, 0.3341], ["O", 0.6557, 0.5437, 0.3801], ["Be", 0.2375, 0.1942, 0.4024], ["O", 0.1767, 0.4212, 0.7881], ["O", 0.5139, 0.7011, 0.7476], ["Be", 0.1644, 0.8336, 0.4892], ["O", 0.4038, 0.4754, 0.609], ["O", 0.6581, 0.4259, 0.4602], ["O", 0.6653, 0.1471, 0.8228], ["O", 0.4747, 0.8684, 0.4602], ["Mg", 0.3504, 0.6537, 0.4313], ["Be", 0.4161, 0.8941, 0.5197], ["Be", 0.5604, 0.5933, 0.7642], ["Mg", 0.8602, 0.6611, 0.3963], ["N", 0.8109, 0.5465, 0.5669], ["Be", 0.7647, 0.4204, 0.609], ["O", 0.1452, 0.0498, 0.3782], ["O", 0.0732, 0.9499, 0.8922], ["O", 0.7776, 0.2198, 0.3147], ["O", 0.0088, 0.9062, 0.2592], ["O", 0.3683, 0.7529, 0.556], ["Mg", 0.8328, 0.8603, 0.3094], ["Mg", 0.3908, 0.1274, 0.4775], ["Be", 0.2546, 0.8795, 0.769], ["O", 0.7553, 0.8979, 0.5172], ["Be", 0.6661, 0.8226, 0.758], ["O", 0.9681, 0.853, 0.6047], ["Be", 0.2347, 0.3415, 0.2764], ["Be", 0.0334, 0.3263, 0.6756], ["O", 0.5913, 0.1166, 0.7179], ["O", 0.2941, 0.9442, 0.5159], ["O", 0.3811, 0.7671, 0.3245], ["O", 0.3092, 0.5964, 0.6723], ["Be", 0.3625, 0.2512, 0.5457], ["O", 0.6144, 0.5603, 0.7105], ["Mg", 0.7596, 0.2431, 0.6687], ["Be", 0.9728, 0.8143, 0.4782], ["Be", 0.148, 0.2714, 0.7947], ["O", 0.6414, 0.2657, 0.3803], ["Be", 0.0959, 0.6568, 0.4363], ["Be", 0.5458, 0.1382, 0.7752], ["O", 0.7801, 0.2263, 0.4968], ["Be", 0.5975, 0.9785, 0.7151], ["O", 0.9305, 0.067, 0.3263], ["O", 0.4996, 0.2312, 0.5409], ["Be", 0.0851, 0.8924, 0.3876], ["N", 0.2537, 0.1698, 0.5934], ["Mg", 0.4209, 0.6019, 0.3086], ["Be", 0.9151, 0.3329, 0.4675], ["O", 0.5622, 0.2878, 0.7756], ["Be", 0.0744, 0.545, 0.6306], ["Mg", 0.914, 0.0264, 0.7339], ["Be", 0.7362, 0.6918, 0.8188], ["N", 0.5707, 0.5964, 0.5077], ["Be", 0.1183, 0.4663, 0.5137], ["O", 0.0629, 0.0209, 0.6958], ["O", 0.1627, 0.3233, 0.6543], ["O", 0.996, 0.1331, 0.8015], ["O", 0.3197, 0.2776, 0.4909], ["O", 0.7387, 0.4205, 0.6684], ["Mg", 0.0743, 0.8503, 0.6677], ["Mg", 0.0994, 0.0367, 0.826], ["O", 0.898, 0.3834, 0.7894], ["Mg", 0.5682, 0.3644, 0.7076], ["N", 0.0943, 0.8627, 0.7902], ["Be", 0.9463, 0.5813, 0.5216], ["Mg", 0.0938, 0.532, 0.8149], ["Be", 0.2049, 0.3316, 0.4776], ["Be", 0.8903, 0.5275, 0.6903], ["Mg", 0.6185, 0.5768, 0.5819], ["O", 0.1725, 0.8042, 0.3105], ["Mg", 0.3982, 0.2716, 0.3081], ["O", 0.183, 0.1752, 0.286], ["N", 0.0807, 0.7963, 0.436], ["Be", 0.0496, 0.8293, 0.2999], ["O", 0.2881, 0.9531, 0.7047], ["Be", 0.8124, 0.3244, 0.3665], ["Mg", 0.0146, 0.7624, 0.8639], ["N", 0.1284, 0.3935, 0.2925], ["O", 0.5889, 0.9937, 0.3655], ["Be", 0.6896, 0.5652, 0.4844], ["O", 0.0366, 0.7475, 0.53], ["N", 0.0017, 0.5133, 0.4795], ["Be", 0.2452, 0.4803, 0.6281], ["O", 0.1474, 0.7152, 0.627], ["Mg", 0.3045, 0.59, 0.75], ["O", 0.8115, 0.7188, 0.4665], ["O", 0.4692, 0.1349, 0.3136], ["O", 0.4641, 0.1046, 0.6291], ["Mg", 0.3924, 0.579, 0.5412], ["O", 0.7111, 0.9752, 0.7474], ["Mg", 0.2522, 0.1141, 0.7297], ["O", 0.8607, 0.4874, 0.3812], ["Mg", 0.368, 0.9342, 0.2985], ["O", 0.8659, 0.0549, 0.4402], ["Be", 0.5459, 0.8453, 0.3391], ["Mg", 0.9374, 0.2192, 0.2804], ["N", 0.2022, 0.7026, 0.7614], ["Be", 0.896, 0.9815, 0.4834], ["Mg", 0.7238, 0.3538, 0.8254], ["N", 0.5767, 0.5569, 0.8205], ["Mg", 0.5048, 0.6376, 0.6703], ["O", 0.0382, 0.2865, 0.4991], ["Be", 0.4711, 0.1764, 0.3791], ["Be", 0.9492, 0.8076, 0.7604], ["O", 0.1586, 0.2731, 0.4176], ["O", 0.3973, 0.0046, 0.7961], ["O", 0.9783, 0.1214, 0.2204], ["O", 0.615, 0.3786, 0.8786], ["Be", 0.6925, 0.4228, 0.3992], ["Be", 0.6965, 0.7491, 0.4949], ["Be", 0.0619, 0.0596, 0.2493], ["Mg", 0.2809, 0.7594, 0.6856], ["Mg", 0.8041, 0.091, 0.3734], ["O", 0.9559, 0.8085, 0.3484], ["Be", 0.7719, 0.6651, 0.7234], ["N", 0.141, 0.5019, 0.581], ["Be", 0.9947, 0.2134, 0.437], ["O", 0.0207, 0.9668, 0.4985], ["Be", 0.3081, 0.319, 0.6344], ["Be", 0.9546, 0.377, 0.7361], ["Be", 0.4849, 0.9635, 0.4136], ["O", 0.5566, 0.0114, 0.5498], ["O", 0.3949, 0.2683, 0.3868], ["O", 0.2595, 0.2171, 0.7974], ["O", 0.4663, 0.9804, 0.2285], ["Mg", 0.8369, 0.1675, 0.7902], ["N", 0.985, 0.4489, 0.679], ["Be", 0.6219, 0.1593, 0.3336], ["Be", 0.2224, 0.6751, 0.581], ["O", 0.4281, 0.5623, 0.3876], ["O", 0.3929, 0.4285, 0.2769], ["N", 0.7966, 0.7935, 0.7656], ["Be", 0.3661, 0.1636, 0.6319], ["O", 0.8133, 0.665, 0.8632], ["Be", 0.6632, 0.5309, 0.8667], ["Be", 0.9842, 0.475, 0.4073], ["N", 0.9327, 0.3058, 0.404], ["O", 0.2643, 0.5006, 0.4846], ["Be", 0.9335, 0.7145, 0.5767], ["Mg", 0.5344, 0.8677, 0.6008], ["Mg", 0.0692, 0.1239, 0.6315], ["N", 0.1594, 0.604, 0.3916], ["N", 0.6292, 0.7643, 0.3283], ["O", 0.9184, 0.2219, 0.716], ["Mg", 0.8166, 0.9023, 0.5899], ["O", 0.8896, 0.098, 0.6083], ["Be", 0.0646, 0.7155, 0.7566], ["Mg", 0.4592, 0.3424, 0.8243], ["Be", 0.5509, 0.14, 0.5775], ["Mg", 0.4732, 0.4403, 0.4353], ["O", 0.633, 0.7559, 0.6155], ["Mg", 0.1423, 0.9792, 0.5554], ["Be", 0.4473, 0.0216, 0.6787], ["H", 0.1347, 0.4817, 0.2772], ["H", 0.9096, 0.0558, 0.1968], ["H", 0.4296, 0.9443, 0.1944], ["H", 0.5208, 0.0814, 0.2255], ["H", 0.0138, 0.5557, 0.9056], ["H", 0.6169, 0.0787, 0.8493], ["H", 0.0155, 0.9568, 0.9185], ["H", 0.3863, 0.0031, 0.8329]]}, "definitions": "The barrier for holes is the channel's valence edge less the insulator's, and that for electrons is the insulator's conduction edge less the channel's. By our own rule, the glass's valence edge passes over one filled level for every 20 anions, which in oxides usually puts it 0.2 to 0.7 eV under the highest, and with nitrogen can put it further. Its conduction edge passes over up to as many empty levels that are spread over fewer than ten atoms.", "run_times": ["r²SCAN and HSE06 on the channel in our DFT code, 2 runs (3 to 12 atoms): 8 to 30 s each on 16 vCPUs (AMD EPYC, Intel Xeon).", "melt, quench and vibrations of the glass with PET-MAD, 6 runs (147 atoms): 3,149 to 3,360 s each on 4 vCPUs (AMD EPYC).", "r²SCAN relaxation of the glass in our DFT code, 6 runs (147 atoms): 102 to 812 s each on 16 vCPUs (AMD EPYC, Intel Xeon).", "levels of the glass in our DFT code, once with HSE06 and twice with dielectric-dependent PBE0, 6 runs (147 atoms): 258 to 689 s each on 16 vCPUs (AMD EPYC, Intel Xeon).", "melt and quench of the film with PET-MAD, 16 runs (174 atoms): 2,611 to 4,003 s each on 4 vCPUs (AMD EPYC).", "relaxation of the sheet on the film with PET-MAD and D3, 16 runs (210 atoms): 623 to 987 s each on 4 vCPUs (AMD EPYC).", "r²SCAN+rVV10 relaxation of the stack in our DFT code, 16 runs (210 atoms): 82 to 425 s each on 16 vCPUs (AMD EPYC, Intel Xeon)."]}